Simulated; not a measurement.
{"material": "amorphous SiO₂/largely crystalline HfO₂ with an oxide layer of 75% Ho and 25% Ba", "family": "dipole layers between amorphous silica and largely crystalline hafnia", "design": {"dopant": "Ba", "codopant": "Ho", "share": 75}, "added_cations_1e14_per_cm2": {"Ba": 1.81, "Ho": 5.44}, "method": "Learned potentials made this structure. NEP89 quenched the two films, and PET-MAD relaxed them, and then, with every mass set to 25 u, melted the middle of the stack at 5000 K, held it at 3200 K for 4.5 ps, cooled it to 1400 K in 9 ps and then to 100 K, and relaxed it. r²SCAN in our DFT code at 500 eV (PAW, Γ point, dipole correction) then relaxed it for up to 12 steps, towards 0.12 eV/Å. Atoms tagged 0 stayed where the potentials put them, and those tagged 2 moved as one body. The undoped stacks' and crystalline oxides' values were calculated beforehand in our DFT code, with the same PAW files. A threshold shift is the vacuum step of a blank, which is the same stack with a layer of HfO₂, less this stack's. The learned potential is poor for open 4f shells, so it melted Y in place of Ho, and only the DFT relaxation tells the two apart. There Ho is trivalent, with its 4f electrons held in the core, so their levels are left out of the gap.", "check_against_measurements": "This method missed its check: for six elements, differences between mean shifts were 0.32 V off, where 0.25 was allowed and predicting no change gives 0.44. That supports a large change's direction, and not its size. The other quantities are unchecked. No measured shift was compared for Ba. No measured shift was compared for Ho.", "limits": "There is no silicon channel, gate metal or fixed charge, and the layer was put at the interface by hand. The potentials have no explicit long-range electrostatics. PET-MAD's energies favour large dipoles more than r²SCAN's do, so it probably exaggerates differences between layers. The slab's free faces can set its gap. The melt's height is fixed by an assumed volume for each oxide, which the added thickness mostly repeats.", "note": "This is one small glass. Its step scatters from glass to glass by 0.6 to 1.2 V, depending on the layer, so only the mean of many is a prediction. A state's shares are as our DFT code divides it among the atoms, and another division would give other shares.", "caution": "Some of these results are doubtful; see the notes after them.", "zero_of_the_shifts": "The blank only adds HfO₂ to HfO₂, which should shift nothing, yet its vacuum step lies 0.26 ± 0.05 V from that of the stack with no layer, for an unknown cause. So the zero of these shifts is unsure by about that much, and those from the blank were mostly more negative than the measured ones.", "threshold_shift_of_all_cells_V": {"mean": -0.553, "standard_error": 0.078, "cells": 128, "mean_from_the_stack_with_no_layer": -0.289}, "r2SCAN": {"vacuum_step_hafnia_less_silica_eV": -1.886, "slab_gap_eV": 3.743, "highest_filled_state_shares": {"O": 0.94, "Si": 0.05, "Hf": 0.0, "Ho": 0.0, "Ba": 0.02}, "lowest_empty_state_shares": {"O": 0.42, "Si": 0.0, "Hf": 0.57, "Ho": 0.01, "Ba": 0.0}, "threshold_shift_V": 0.517, "largest_force_left_eV_per_angstrom": 0.113, "dopants": {"Ba": {"effective_coordination_number": 4.9, "oxygen_bond_angstrom": 2.67, "share_of_its_oxygens_on_Si": 0.8, "share_of_its_oxygens_on_Hf": 0.3}, "Ho": {"effective_coordination_number": 5.57, "oxygen_bond_angstrom": 2.251, "share_of_its_oxygens_on_Si": 0.32, "share_of_its_oxygens_on_Hf": 0.72}}, "Si_O_Si_bridges": 42, "oxygens_on_one_Si": 12, "O_O_bonds": 0}, "structure_from_the_learned_potentials": {"cell_angstrom": [10.5, 10.5, 29.0], "elements": "O O Si O O O O Si Si O O Si O O O Si O O Si Si Si O O Si O O O Si O O Si Si O O O O O Si Si O O O Si Si O O Si O O Si O O O O O O O O O Si O Si Si O O O O Si Si O O Si Hf O O O Hf Hf O O O Hf O Hf O Hf Hf O O Hf Hf O O O O Hf O O O O Hf Hf O Hf Hf O O O O O O O O O Hf Hf Hf Hf O O O O O Hf O O Hf O O O O Hf O O O Hf Hf O O O Hf O O O O Ho O O O Ho Ho O Ba O O O O Ba Ho Ho O Ho O", "tags": "1000101110101100011011011111001100111011010100010001010111100101000010001122121211112122222221222112121221121122111212221221111111121222112212211111111111111111111", "positions_angstrom": [[8.963, 1.528, 11.023], [0.514, 7.755, 7.901], [7.578, 5.099, 5.94], [5.448, 2.96, 7.294], [7.228, 9.651, 10.49], [6.96, 9.418, 5.723], [0.926, 6.462, 11.737], [8.476, 1.387, 12.567], [3.426, 0.103, 9.332], [1.35, 4.02, 5.356], [0.342, 10.197, 10.689], [0.034, 3.964, 6.34], [0.729, 2.286, 10.023], [3.718, 5.945, 11.154], [3.249, 5.728, 5.586], [6.077, 6.374, 8.194], [7.47, 6.648, 5.366], [9.878, 6.187, 9.713], [10.194, 1.1, 10.003], [3.808, 7.034, 6.35], [5.751, 2.456, 11.775], [7.03, 2.123, 12.741], [5.039, 7.69, 5.521], [7.875, 9.035, 11.849], [2.187, 3.462, 14.128], [0.054, 5.353, 19.813], [4.361, 2.081, 12.437], [5.962, 4.141, 15.62], [6.71, 7.757, 7.627], [0.316, 5.029, 7.531], [6.236, 0.131, 9.634], [1.744, 9.829, 11.432], [4.504, 6.445, 7.724], [2.979, 3.756, 7.427], [9.201, 8.152, 11.456], [2.822, 0.354, 10.812], [6.044, 1.569, 10.398], [4.164, 3.02, 8.251], [9.793, 6.646, 11.288], [9.04, 5.725, 12.36], [4.05, 3.232, 5.103], [1.966, 6.197, 9.352], [5.555, 2.891, 5.688], [3.05, 4.747, 14.586], [9.461, 0.794, 8.534], [3.743, 1.508, 8.659], [9.966, 0.881, 7.004], [4.824, 9.819, 9.554], [0.534, 10.145, 6.692], [2.902, 4.169, 5.836], [2.411, 9.718, 8.431], [5.996, 6.066, 9.781], [6.595, 4.036, 5.176], [5.599, 4.954, 16.998], [0.008, 2.388, 6.728], [7.414, 4.636, 15.079], [5.79, 4.112, 11.569], [5.839, 9.932, 17.034], [2.394, 8.329, 11.106], [0.559, 6.25, 8.542], [9.084, 4.483, 5.774], [4.956, 5.045, 10.539], [1.488, 8.949, 7.346], [4.352, 3.957, 9.527], [8.576, 0.774, 6.194], [6.12, 1.372, 5.513], [6.996, 5.216, 7.475], [7.029, 0.372, 6.449], [2.325, 6.728, 10.845], [2.605, 8.134, 6.46], [6.599, 0.377, 8.073], [6.583, 7.89, 6.002], [9.311, 0.194, 19.777], [5.102, 1.799, 18.872], [6.459, 5.453, 23.889], [1.54, 0.205, 22.083], [4.246, 3.566, 19.76], [2.651, 8.952, 22.365], [10.327, 7.426, 15.041], [9.317, 3.703, 21.884], [2.952, 1.927, 20.279], [9.589, 7.141, 19.779], [6.944, 8.13, 12.829], [9.552, 3.512, 19.558], [4.017, 1.955, 23.853], [1.717, 8.879, 18.461], [0.065, 0.201, 23.47], [4.07, 0.206, 21.889], [9.266, 1.954, 23.844], [2.654, 1.954, 22.374], [7.901, 5.452, 22.361], [9.264, 5.457, 23.84], [6.46, 8.948, 23.889], [3.012, 1.713, 16.158], [1.208, 1.953, 23.897], [5.316, 0.199, 23.474], [4.068, 3.702, 21.89], [3.078, 7.292, 18.151], [0.122, 1.642, 19.411], [6.786, 3.7, 22.082], [4.296, 7.146, 19.801], [5.314, 7.2, 23.467], [2.939, 8.865, 20.247], [5.315, 3.701, 23.475], [7.903, 1.952, 22.367], [3.545, 8.308, 15.44], [2.963, 5.528, 20.206], [1.537, 3.703, 22.084], [5.464, 9.12, 19.788], [0.198, 9.055, 19.798], [9.315, 7.201, 21.878], [6.787, 0.201, 22.08], [8.063, 5.685, 20.224], [5.664, 7.242, 18.108], [4.844, 1.166, 16.649], [0.062, 3.702, 23.472], [4.378, 6.793, 16.411], [2.651, 5.454, 22.367], [1.207, 5.455, 23.891], [9.319, 0.206, 21.882], [8.577, 10.095, 17.95], [4.065, 7.2, 21.883], [6.46, 1.949, 23.893], [4.199, 0.207, 19.822], [7.97, 8.574, 15.589], [0.3, 3.59, 17.808], [9.663, 8.424, 16.629], [3.043, 10.482, 18.218], [4.66, 4.316, 14.652], [2.761, 6.03, 13.661], [3.076, 3.705, 18.257], [0.062, 7.202, 23.464], [8.097, 8.893, 20.216], [1.534, 7.203, 22.072], [4.017, 8.95, 23.839], [7.901, 8.951, 22.359], [6.998, 5.524, 18.479], [4.85, 0.453, 14.768], [6.785, 7.202, 22.072], [1.209, 8.949, 23.889], [6.927, 8.915, 18.384], [9.266, 8.953, 23.835], [4.015, 5.455, 23.845], [8.223, 1.904, 20.243], [5.883, 6.987, 15.157], [1.829, 1.957, 18.017], [2.806, 5.449, 16.103], [1.811, 9.951, 13.063], [0.375, 7.281, 17.988], [3.066, 1.37, 13.915], [1.834, 7.863, 14.172], [5.451, 5.259, 19.751], [0.459, 3.663, 12.063], [8.242, 10.283, 12.855], [8.123, 3.912, 18.205], [8.293, 7.246, 18.075], [0.67, 9.73, 16.939], [8.837, 2.496, 16.0], [5.998, 9.12, 14.748], [1.634, 5.359, 18.211], [6.142, 2.578, 16.083], [7.987, 6.607, 14.187], [9.521, 2.034, 13.59]]}, "structure_after_r2SCAN": {"cell_angstrom": [10.5, 10.5, 29.0], "elements": "O O Si O O O O Si Si O O Si O O O Si O O Si Si Si O O Si O O O Si O O Si Si O O O O O Si Si O O O Si Si O O Si O O Si O O O O O O O O O Si O Si Si O O O O Si Si O O Si Hf O O O Hf Hf O O O Hf O Hf O Hf Hf O O Hf Hf O O O O Hf O O O O Hf Hf O Hf Hf O O O O O O O O O Hf Hf Hf Hf O O O O O Hf O O Hf O O O O Hf O O O Hf Hf O O O Hf O O O O Ho O O O Ho Ho O Ba O O O O Ba Ho Ho O Ho O", "tags": "1000101110101100011011011111001100111011010100010001010111100101000010001122121211112122222221222112121221121122111212221221111111121222112212211111111111111111111", "positions_angstrom": [[9.037, 1.454, 10.944], [0.514, 7.755, 7.901], [7.578, 5.099, 5.94], [5.448, 2.96, 7.294], [7.229, 9.594, 10.462], [6.96, 9.418, 5.723], [0.93, 6.54, 11.676], [8.568, 1.284, 12.474], [3.415, 0.109, 9.351], [1.35, 4.02, 5.356], [0.344, 10.042, 10.554], [0.034, 3.964, 6.34], [0.862, 2.121, 9.974], [3.751, 5.898, 11.146], [3.249, 5.728, 5.586], [6.077, 6.374, 8.194], [7.47, 6.648, 5.366], [9.864, 6.181, 9.655], [10.262, 1.0, 9.95], [3.808, 7.034, 6.35], [5.866, 2.418, 11.735], [7.167, 2.088, 12.672], [5.039, 7.69, 5.521], [7.876, 8.953, 11.81], [2.161, 3.03, 13.77], [0.115, 4.785, 19.494], [4.508, 1.982, 12.405], [5.921, 3.661, 15.266], [6.71, 7.757, 7.627], [0.316, 5.029, 7.531], [6.257, 0.109, 9.625], [1.718, 9.603, 11.293], [4.504, 6.445, 7.724], [2.979, 3.756, 7.427], [9.21, 8.095, 11.423], [2.795, 0.263, 10.879], [6.137, 1.566, 10.349], [4.164, 3.02, 8.251], [9.799, 6.609, 11.221], [9.025, 5.562, 12.139], [4.05, 3.232, 5.103], [1.961, 6.044, 9.323], [5.555, 2.891, 5.688], [2.888, 4.34, 14.316], [9.461, 0.794, 8.534], [3.743, 1.508, 8.659], [9.966, 0.881, 7.004], [4.819, 9.843, 9.591], [0.534, 10.145, 6.692], [2.902, 4.169, 5.836], [2.411, 9.718, 8.431], [6.015, 6.053, 9.779], [6.595, 4.036, 5.176], [5.592, 4.336, 16.727], [0.008, 2.388, 6.728], [7.38, 4.178, 14.798], [5.861, 4.082, 11.557], [5.818, 9.52, 16.684], [2.484, 8.245, 10.775], [0.559, 6.25, 8.542], [9.084, 4.483, 5.774], [5.003, 5.011, 10.539], [1.488, 8.949, 7.346], [4.375, 3.927, 9.542], [8.576, 0.774, 6.194], [6.12, 1.372, 5.513], [6.996, 5.216, 7.475], [7.029, 0.372, 6.449], [2.355, 6.642, 10.772], [2.605, 8.134, 6.46], [6.599, 0.377, 8.073], [6.583, 7.89, 6.002], [9.372, -0.381, 19.365], [5.134, 1.251, 18.453], [6.532, 4.864, 23.464], [1.612, -0.384, 21.658], [4.33, 3.01, 19.345], [2.724, 8.363, 21.94], [10.058, 6.862, 14.654], [9.389, 3.115, 21.459], [3.01, 1.357, 19.854], [9.659, 6.56, 19.385], [6.963, 7.981, 12.728], [9.583, 2.961, 19.187], [4.089, 1.366, 23.428], [1.831, 8.27, 17.961], [0.137, -0.387, 23.045], [4.142, -0.383, 21.464], [9.338, 1.366, 23.419], [2.726, 1.366, 21.948], [7.973, 4.864, 21.936], [9.336, 4.869, 23.415], [6.533, 8.359, 23.464], [2.898, 1.245, 15.751], [1.28, 1.364, 23.472], [5.388, -0.389, 23.049], [4.14, 3.113, 21.464], [3.136, 6.674, 17.782], [0.163, 1.076, 19.021], [6.859, 3.112, 21.657], [4.387, 6.589, 19.387], [5.387, 6.611, 23.042], [3.004, 8.3, 19.803], [5.387, 3.112, 23.05], [7.975, 1.363, 21.941], [3.598, 7.766, 15.229], [3.034, 4.946, 19.809], [1.61, 3.114, 21.658], [5.524, 8.558, 19.305], [0.29, 8.533, 19.259], [9.387, 6.613, 21.452], [6.86, -0.387, 21.654], [8.137, 5.075, 19.823], [5.729, 6.681, 17.651], [4.723, 0.675, 16.217], [0.135, 3.114, 23.047], [4.377, 6.103, 16.013], [2.723, 4.866, 21.942], [1.279, 4.867, 23.466], [9.391, -0.382, 21.457], [8.725, 9.546, 17.494], [4.138, 6.612, 21.458], [6.532, 1.36, 23.468], [4.248, -0.372, 19.378], [7.739, 7.972, 15.604], [0.332, 3.056, 17.492], [9.632, 7.788, 16.314], [3.034, 9.959, 17.774], [4.554, 4.117, 14.454], [2.5, 5.666, 13.499], [3.134, 3.151, 17.869], [0.134, 6.614, 23.039], [8.168, 8.324, 19.765], [1.606, 6.614, 21.647], [4.09, 8.362, 23.414], [7.973, 8.363, 21.934], [7.058, 4.972, 18.09], [4.683, -0.092, 14.385], [6.857, 6.613, 21.647], [1.281, 8.361, 23.464], [6.985, 8.373, 17.836], [9.339, 8.365, 23.409], [4.088, 4.867, 23.419], [8.264, 1.32, 19.824], [5.82, 6.421, 14.738], [1.862, 1.469, 17.68], [2.631, 4.907, 15.857], [1.726, 9.532, 12.92], [0.418, 6.658, 17.622], [3.027, 0.994, 13.485], [1.688, 7.585, 14.158], [5.523, 4.727, 19.382], [0.452, 3.622, 11.892], [8.286, 10.196, 12.798], [8.148, 3.343, 17.831], [8.369, 6.624, 17.722], [0.912, 8.78, 16.176], [8.741, 1.889, 15.765], [5.789, 8.567, 14.552], [1.674, 4.786, 17.914], [6.005, 2.067, 15.573], [7.895, 6.174, 13.938], [9.671, 1.873, 13.464]]}, "notes_on_the_results": {"known_limit": "Where our DFT code holds a lanthanide's 4f shell in the core, it uses pslibrary's PAW files with an added f projector. That projector was set by agreement with VASP, so a repeat in VASP isn't wholly independent. "}, "run_times": ["melt and quench of 2 cells with the learned potential PET-MAD, 64 runs (163 atoms): 2,783 to 5,676 s each on 4 vCPUs (AMD EPYC, Intel Xeon).", "r²SCAN relaxation in our DFT code, 128 runs (163 atoms): 131 to 1,271 s each on 16 vCPUs (AMD EPYC, Intel Xeon).", "HSE06 single point in our DFT code, 4 runs (163 atoms): 660 to 1,453 s each on 16 vCPUs (Intel Xeon)."]}